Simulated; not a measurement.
{"formula": "VCo3In2", "space_group": "P4/mmm", "property": "optical response and colour of a metal", "method": {"name": "r²SCAN", "program": "dft", "known_error": "In our tests on 21 metals, its reflectance near 633 nm missed the measured one by 4 percentage points in the median, but by 19 to 28 in copper, TiN and AuAl₂, and in an earlier test by 38 in VN."}, "notes": ["The spectrum is that of independent particles, without local fields or spin–orbit coupling. The free electrons' damping isn't calculated, but taken as 0.1 eV. The transitions between bands are smeared by 0.1 eV, and their lifetimes, which would smooth peaks and dips, are left out.", "A reflectance is a flat surface's at normal incidence, and the colour is that of its mirror reflection in daylight. They and ε are means over polarisations. The film is free-standing and has that mean ε, and the sunlight is AM1.5G. The sphere is far smaller than the wavelength, and a value for a range is a mean over photon energy. The dip is the lowest clear local minimum from 390 to 750 nm, and its place is only rough.", "These are the figures of the magnetic order that is given, and can change much with that order. The plasma energy and colour can be far off if the moments are false. Its magnetic order, with its orbitals, has less symmetry than the structure, and so adds to any difference between polarisations. Domains, or warmth, would average that part out.", "The lowest plasmon is taken as the first energy at which ε₁ rises through zero with an ε₂ under 2, or under 5 if that zero is sharp. The strongest peak of energy loss can lie far higher. Over 8 eV ε₁ often grazes zero, so the plasmon can be many eV wide, and another zero could have counted. Its energy hasn't been tested against measurement.", "The remaining notes are on the crystal's structure and ground state.", "r²SCAN puts the magnetic metals Cr, Fe and Co too low in energy beside many of their compounds, so one that has been made can seem unstable, most of all where that element is among its competing phases.", "r²SCAN can give a metal moments that are too large, or that the real one lacks, and can choose the wrong order."], "caution": "The crystal's structure or ground state is in some doubt; see the notes after the results.", "values": {"unscreened_plasma_energy_of_free_electrons_eV": 2.65, "least_unscreened_plasma_energy_over_polarisations_eV": 1.59, "polarisation_of_plasmon_and_onset": "across c", "lowest_plasmon_eV": 14.11, "interband_onset_eV": null, "reflectance_percent": {"450 nm": 55, "550 nm": 54, "633 nm": 52, "650 nm": 53}, "permittivity_at_633_nm": {"ε1": 7.5, "ε2": 23}, "dip_in_reflectance": {"wavelength_nm": 610, "reflectance_percent": 52}, "interband_ε2": {"0.5 eV": 27, "0.75 eV": 41, "1 eV": 38, "1.25 eV": 36, "1.5 eV": 28, "2 eV": 23, "3 eV": 17, "5 eV": 12}, "colour_CIELAB": {"L*": 78, "a*": -2, "b*": -1, "C*": 2}, "sunlight_absorbed_by_an_opaque_piece_percent": 44, "daylight_through_a_10_nm_film_percent": 18, "width_of_hyperbolic_range_eV": 0.0, "absorption_of_a_small_sphere_in_water_um2_per_um3": {"400 to 700 nm": 12, "700 to 1350 nm": 4.0}, "mean_interband_ε2_from_800_to_2500_nm": 35}, "structure": {"cell": {"a": 3.022, "c": 9.237}, "sites": [["V", "1a", 0, 0, 0], ["Co", "1d", 0.5, 0.5, 0.5], ["Co", "2h", 0.5, 0.5, 0.1386], ["In", "2g", 0, 0, 0.3248]], "relaxed_in": "r²SCAN", "starting_structure": "a guess, made by putting other elements into a known structure and scaling its cell"}, "ground_state": {"method": "r²SCAN", "program": "dft", "energy_above_hull_meV_per_atom": 102, "magnetic_order": "ferrimagnetic", "kind_of_order_is_decided_in_this_method": false}, "notes_on_the_results": {"notes": ["The free electrons' plasma energy is 2.65 eV (3.1 across c and 1.6 along c). The plasmon is given for light polarised across c, where the crystal conducts best. That polarisation's ε₁ first rises through zero at 0.50 eV, but with an ε₂ of 19 that is too damped to count as a plasmon. The lowest zero that is sharp, or has little loss, is the plasmon at 14.11 eV.", "Up to 8 eV, the mean ε₂ of the transitions between bands has a local peak of 42 at 0.9 eV. For light polarised across c, the ε₂ of the transitions between bands is already over 1 at 0.3 eV, the lowest energy that is looked at, so no onset is given. A clear window, in which it stays under 1 just above the plasmon, is looked for only where the plasmon lies under 5 eV.", "At 633 nm, depending on the polarisation, it reflects 53% across c and 51% along c, a contrast of 2 points.", "The absorption of a small sphere of it in water has no strong, clear peak between 0.5 and 5 eV, but rises to 43 μm² per μm³ by 5 eV. The sphere's plasmon needs ε₁ near −3.5 and a small ε₂.", "From 3.56 eV to 4.62 eV, ε₁ is negative for one polarisation and positive for another, and that is the widest of several such stretches. But to count as hyperbolic it has to be larger in size than ε₂ in both, and no such range is 0.05 eV wide. Within that stretch it comes nearest at 4.43 eV, where ε is 1.5 + 13i across c and −1.3 + 11i along c.", "The remaining notes are on the crystal's structure and ground state.", "The crystal's relaxation moved far from the starting structure."]}, "run_times": {"this_property": ["r²SCAN single point with independent-particle optics (12 atoms, 512 k-points, 128-point k-mesh for the optics, 184 bands, k·p interpolation between the k-points, spin-polarised): 91 s on 16 vCPUs (AMD EPYC)."]}}